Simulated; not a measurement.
{"formula": "Ba2MgSi2O7", "space_group": "C2/c", "property": "point defect", "of": {"defect": "Si vacancy"}, "method": {"name": "r²SCAN supercell at one k-point, searched from several starting structures in PBEsol, corrected for its size, and set against HSE06's band edges", "program": "VASP 6.6.1, with our DFT code for the band edges and the permittivity, and pydefect 0.10.1 for the correction"}, "notes": ["Charges from +2 to −4 were calculated, in a supercell of 72 atoms whose images lie 9.6 Å apart. There, at one mean-value k-point, away from Γ, VASP relaxed 62 defect structures with PBEsol, and then, with r²SCAN, the best at each charge that the defect held. A relaxation stops, often at its first step in the second functional, once it is predicted to gain under 4 meV more in the first or 8 meV in the second, and that gain is counted. One that runs out of steps may have up to 50 meV left. The size correction (after Kumagai and Oba) uses a static permittivity of 7.3 to 9.7 by axis.", "Only the nearest neighbours are listed, so longer bonds may be left out.", "The remaining notes are on the crystal's structure and ground state.", "The gap in r²SCAN is typically 20 to 30% too narrow, by our tests."], "caution": "Some of these results are doubtful; see the notes after them.", "structure": {"cell": {"a": 8.429, "b": 10.739, "c": 8.463, "beta": 110.77}, "sites": [["Ba", "8f", 0.2264, 0.0437, 0.4742], ["Mg", "4e", 0, 0.7417, 0.25], ["Si", "8f", 0.1145, 0.2835, 0.1367], ["O", "4e", 0, 0.3343, 0.25], ["O", "8f", 0.0291, 0.3523, 0.9551], ["O", "8f", 0.1105, 0.1337, 0.132], ["O", "8f", 0.1983, 0.1567, 0.7673]], "relaxed_in": "r²SCAN", "starting_structure": "a calculated one from the Materials Project"}, "values": {"stable_charges": null, "transition_levels": null, "formation_energy_with_fermi_level_at_valence_band_top_eV": null, "formation_energy_with_fermi_level_in_mid_gap_eV": null}, "ground_state": {"method": "r²SCAN", "program": "our DFT code", "energy_above_hull_meV_per_atom": 0, "magnetic_order": "none"}, "notes_on_the_results": {"notes": ["The band edges are HSE06's, by our DFT code, 6.3 eV apart. Aligned by the mean electrostatic potential, HSE06's valence-band top lies 0.81 eV below r²SCAN's, and its conduction-band bottom 0.25 eV above r²SCAN's, whose gap is 5.19 eV with the supercell's settings. Unless it is said below, a deep level stays put while those edges move, so its depth changes by that edge's shift.", "The defect's levels aren't settled, since at a charge of 0 a run didn't finish or didn't settle.", "The study goes on without counting those runs of the defect, so none of the numbers below is settled. As the Fermi level rises through the gap, the defect's charge goes from +2 to +1, then 0, then −1, then −2, then −3, then −4. (+2/+1) lies 0.99 eV above the valence-band top and 5.26 eV below the conduction-band bottom. (+1/0) lies 1.87 eV above the valence-band top and 4.38 eV below the conduction-band bottom. (0/−1) lies 2.87 eV above the valence-band top and 3.38 eV below the conduction-band bottom. (−1/−2) lies 3.34 eV above the valence-band top and 2.91 eV below the conduction-band bottom. (−2/−3) lies 4.20 eV above the valence-band top and 2.05 eV below the conduction-band bottom. (−3/−4) lies 4.32 eV above the valence-band top and 1.94 eV below the conduction-band bottom.", "At a charge of −4, one O atom nearby moves 1.0 Å away from the site, and then has 1 Mg at 1.87 Å and 3 Ba at 2.50 to 2.70 Å, while one other O atom moves 0.7 Å away from the site. At a charge of −3, with one unpaired electron and 87% of the atoms' spin on one O, one O atom nearby moves 1.0 Å away from the site, and then has 1 Mg at 1.87 Å and 3 Ba at 2.50 to 2.65 Å, while one other O atom moves 0.7 Å away from the site. At a charge of −2, one O atom nearby moves 1.1 Å, and then has 1 O at 1.52 Å, while one other O atom moves 1.1 Å away from the site. At a charge of −1, with one unpaired electron and 96% of the atoms' spin on two O, one O atom nearby moves 1.1 Å away from the site, and then has 1 Mg at 1.88 Å and 3 Ba at 2.41 to 2.64 Å, while 2 other O atoms move 0.6 to 1.0 Å, and two O have formed a bond of 1.35 Å. At a charge of 0, one O atom nearby moves 1.7 Å, into the empty site, and then has 2 O at 1.46 Å.", "Formation energy, not settled: 4.65 eV with the Fermi level in mid-gap (2.04 eV at the valence-band top and −5.38 eV at the conduction-band bottom), under the conditions of growth that favour the defect most, with a chemical potential, counted from the element at 0 K, of −7.65 eV for Si, in equilibrium with O₂ gas at 1000 K and 1 bar, solid MgO from the Materials Project and solid Ba₂SiO₄ from the Materials Project. Under the conditions that favour it least, it costs 7.65 eV more. Where the energy is below zero, the defect would form until it had moved the Fermi level.", "At a charge of −2 the defect can capture a hole from the valence-band top, which frees 3.34 eV. Its luminescence isn't settled, since its levels aren't, so these numbers are only for information. The atoms then move, by 4.8 amu^½ Å in mass-weighted distance, and give 1.31 eV to phonons, so the emission peaks at 2.03 eV. Of that relaxation, 0.42 eV is the correction for the cell's size, mostly for the ions' polarisation beyond it. The motion and its forces are only those within the cell. By the forces that set off that motion, the phonons' mean energy is 52 meV, and so the Huang–Rhys factor is 25. That makes the band 0.61 eV wide at half its height in the cold, and 0.70 eV at 300 K. The two states' parabolas cross 0.78 eV up, which is the classical barrier to capture without light. Any error in HSE06's gap passes into these energies.", "At a charge of 0 at least one starting structure didn't settle, or rearranged the whole cell, and is left out. At a charge of −2 or above, the vacancy's holes can bond the anions around it in many ways. So further starting structures brought those anions together, or moved one towards the empty site. The most promising new structures, if any, were also relaxed in r²SCAN, and count where it finds them clearly lower. A still lower one isn't ruled out.", "Another form of this crystal is 1 meV per atom lower, so this one may be unstable to a distortion that this supercell can't hold."], "on_the_method": {"known_error": "This sort of defect wasn't checked systematically, but donors' levels deeper than 0.1 eV were 0.4 eV from measured ones on average, and anion vacancies' 0.6 eV; formation energies were 0.5 eV off for Schottky and Frenkel pairs, nearly all in halides, and a like calculation of neutral oxygen vacancies was 0.8 eV off."}}, "run_times": {"this_property": ["Our DFT code, r²SCAN single point (24 atoms, 30 k-points): 12 s on 4 vCPUs (AMD EPYC).", "Our DFT code, HSE06 single point with band energies (24 atoms, 18 k-points, bands at 1 k-point): 72 s on 16 vCPUs (AMD EPYC).", "Our DFT code, r²SCAN single point with band energies (24 atoms, 63 k-points, bands at 4 k-points): 9 s on 16 vCPUs (AMD EPYC).", "Our DFT code, r²SCAN DFPT Γ-point phonons, permittivity and Born charges with their ground state (24 atoms, 30 k-points, further k-points of its own for the field's response): 49 s on 16 vCPUs (AMD EPYC).", "pydefect, finite-size charge corrections, 55 runs: 2 to 4 s each on 4 vCPUs, summing to 2.2 min.", "Its runs, timed or not, include those on the perfect crystal, and any on an element, but not those behind its hull of competing phases."]}}